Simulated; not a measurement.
{"material": "Co(0001) on HfO₂(100) (polar orthorhombic hafnia structure)", "family": "metal films on oxides and halides", "design": {"metal": "Co(0001)", "substrate": "o-HfO2(100)"}, "interface": "Co(0001) on HfO₂(100) (polar orthorhombic hafnia structure)", "metal_structure": "hcp", "model": "A clean film on a clean face, at 0 K. It is strained to a common cell with at least six of its atoms to a layer, and never to a smaller one or a multiple of that, even where the two lattices match, so it usually meets the face at many different sites. The work of adhesion is the work to part them, or twice the metal's surface energy if that is less. The contact angle follows from it by the Young–Dupré equation.", "method": "r²SCAN+rVV10 with PAW at 450 eV, in the DFT code. The learned potential PET-MAD searched for the face's reconstruction and the film's placing, and DFT relaxed the lowest that it found, with the ceramic's lower half held and the film's outer layers rigid. There is no dipole correction. Each material's crystal and surface energy, and an insulator's band edges, were calculated once beforehand, and aren't among this design's timed runs.", "check_against_measurements": {"summary": "The work of adhesion was compared with published wetting, mostly read at second hand (Harding 1970, Ogino 1973, Li 1992, Gladkikh 2015, and others). Nearly all is of liquid drops, whose works were divided by 0.78, the median ratio of the liquids' measured tensions to the calculated surface energies. On 46 pairs, changes were 0.73 J/m² off, against 0.84 for predicting none, but changes of substrate alone were no better than predicting none, and Fe, Co and Ni on silica came out about 1 J/m² too low. So the least change is supported only for a change of metal. A single contact angle, fitted to all pairs, does better, at 0.60. Pairs that reacted in the laboratory were left out, though some are allowed here, such as Ti on MgO. The angle was not scored, and the height and the barrier are unchecked. Three pairs that were found later, on Y₂O₃ and BaTiO₃, were missed by 0.4 to 0.6 J/m², and leave those figures nearly as they are. Only 16 of the listed crystals were compared, so the rest are unchecked, as are films of Sb, Bi and compounds.", "properties": {"work of adhesion": {"bar": "missed, with an error in a change of 0.73 J/m² where at most 0.45 was allowed, and 73% of signs right where 80% were needed", "least_change_taken_as_resolved": "0.8 J/m²"}}, "failed": {"a work of adhesion's change between two substrates": "an error in a change of 0.68 J/m², against a bar of 0.45 and 0.60 for predicting no change"}}, "warnings": ["The pair was screened for reactions by a potential with no spin, which can miss this metal's."], "work_of_adhesion_J_per_m2": 1.4, "work_to_part_J_per_m2": 1.4, "work_to_part_before_sides_relax_J_per_m2": 2.09, "work_to_part_by_PET_MAD_J_per_m2": 1.52, "given_back_as_sides_relax_J_per_m2": {"film": 0.13, "ceramic": 0.56}, "contact_angle_degrees": 117, "metal_surface_energy_J_per_m2": 2.55, "ceramic_surface_energy_mean_of_both_faces_J_per_m2": 1.98, "first_layer_above_highest_ceramic_atom_angstrom": 1.53, "first_layer_to_nearest_ceramic_atom": {"Co–O": {"least_angstrom": 1.97, "mean_angstrom": 2.24, "film_atoms": 15, "film_atoms_near_the_least": 12, "near_means_within_angstrom": 0.35}, "Co–Hf": {"least_angstrom": 2.69, "mean_angstrom": 3.0, "film_atoms": 15, "film_atoms_near_the_least": 9, "near_means_within_angstrom": 0.35}}, "in_the_top_angstrom_of_a_cell_of_the_bare_face": "2 O and 1 Hf", "area_angstrom2": 75.9, "film_principal_strains": [0.0003, -0.0378], "angle_as_laid_between_film_shortest_in_plane_bond_and_face_shortest_repeat_degrees": 15.9, "k_mesh": [4, 3, 1], "electron_barrier_with_HSE06_edges_eV": 2.05, "ceramic_HSE06_gap_on_its_mesh_eV": 6.14, "barrier_range_over_the_middle_atoms_eV": 0.34, "barrier_definition": "The bulk's HSE06 conduction edge, lined up on the electrostatic potential at the slab's middle atoms, less the slab's r²SCAN+rVV10 Fermi level. The range is the span of those atoms' line-ups. That span is between single sites of a thin, relaxed slab, and isn't the mean's error. In 173 test designs the innermost atoms alone moved the mean by at most about 0.25 eV.", "bulk_HSE06_and_r2SCAN_edges_seconds_on_16_CPUs": 103, "crystals": ["HfO₂ is indexed in Pca21, with a = 5.230 Å, b = 5.018 Å, c = 5.045 Å, as DFT relaxed it. It started from the Materials Project's entry mp-685097, which PET-MAD relaxed first."], "structure_relaxed_by_PET_MAD": {"cell_angstrom": [[5.018, 5.045, 0.0], [-10.036, 5.045, 0.0], [0.0, 0.0, 28.439]], "elements": ["O", "O", "O", "O", "O", "O", "Hf", "Hf", "Hf", "Hf", "Hf", "Hf", "O", "O", "O", "O", "O", "O", "O", "O", "O", "O", "O", "O", "Hf", "Hf", "Hf", "Hf", "Hf", "Hf", "O", "O", "O", "O", "O", "O", "O", "O", "O", "O", "O", "O", "Hf", "Hf", "Hf", "Hf", "Hf", "Hf", "O", "O", "O", "O", "O", "O", "O", "O", "O", "O", "O", "O", "Hf", "Hf", "Hf", "Hf", "Hf", "Hf", "O", "O", "O", "O", "O", "O", "Co", "Co", "Co", "Co", "Co", "Co", "Co", "Co", "Co", "Co", "Co", "Co", "Co", "Co", "Co", "Co", "Co", "Co", "Co", "Co", "Co", "Co", "Co", "Co", "Co", "Co", "Co", "Co", "Co", "Co", "Co", "Co", "Co", "Co", "Co", "Co", "Co", "Co", "Co", "Co", "Co", "Co", "Co", "Co", "Co", "Co", "Co", "Co", "Co", "Co", "Co", "Co", "Co", "Co", "Co", "Co", "Co", "Co", "Co", "Co"], "positions_angstrom": [[0.029, 6.309, 5.5], [-4.989, 6.309, 5.5], [0.029, 1.264, 5.5], [-7.564, 3.974, 5.725], [2.472, 3.974, 5.725], [-2.546, 3.974, 5.725], [-3.812, 7.586, 6.446], [1.206, 2.541, 6.446], [-3.812, 2.541, 6.446], [-6.225, 5.145, 6.627], [3.811, 5.145, 6.627], [-1.207, 5.145, 6.627], [-2.273, 6.712, 7.285], [-7.291, 6.712, 7.285], [-2.273, 1.667, 7.285], [-4.897, 8.863, 7.59], [0.121, 3.818, 7.59], [-4.897, 3.818, 7.59], [-4.887, 6.352, 8.073], [0.131, 1.307, 8.073], [0.131, 6.352, 8.073], [-7.247, 4.288, 8.456], [2.789, 4.288, 8.456], [-2.229, 4.288, 8.456], [-1.204, 7.609, 9.026], [-6.222, 7.609, 9.026], [-1.204, 2.564, 9.026], [-8.882, 5.08, 9.335], [1.154, 5.08, 9.335], [-3.864, 5.08, 9.335], [-2.871, 6.874, 9.875], [-7.889, 6.874, 9.875], [-2.871, 1.83, 9.875], [-5.222, 3.781, 10.414], [-5.222, 8.826, 10.414], [-0.204, 3.781, 10.414], [-0.204, 6.303, 10.576], [-5.222, 6.303, 10.576], [-0.204, 1.258, 10.576], [-7.884, 4.32, 11.096], [2.161, 4.339, 11.12], [-2.865, 4.319, 11.138], [-3.868, 7.585, 11.606], [1.148, 2.548, 11.612], [-3.852, 2.531, 11.635], [-6.195, 5.034, 11.939], [3.827, 5.087, 11.957], [-1.179, 5.064, 11.942], [-2.232, 6.788, 12.528], [-7.264, 6.806, 12.523], [-2.196, 1.802, 12.562], [-4.896, 8.806, 12.976], [0.139, 3.799, 12.95], [-4.862, 3.758, 13.012], [-4.943, 6.266, 13.29], [0.149, 1.236, 13.371], [0.115, 6.301, 13.358], [-7.269, 4.188, 13.643], [2.795, 4.269, 13.731], [-2.146, 4.348, 13.815], [-1.303, 7.559, 14.289], [-6.277, 7.585, 14.225], [-1.116, 2.642, 14.322], [-8.868, 4.936, 14.544], [1.221, 5.106, 14.604], [-3.853, 5.049, 14.564], [-3.094, 6.895, 15.017], [-7.544, 6.347, 15.14], [-2.664, 1.694, 15.153], [-5.303, 3.887, 15.589], [-5.258, 8.824, 15.626], [0.544, 3.335, 15.441], [-2.12, 2.108, 16.913], [-0.413, 3.854, 16.992], [-2.678, 4.504, 17.098], [-5.052, 5.19, 17.032], [-7.441, 5.934, 16.971], [-9.786, 6.495, 17.111], [1.264, 5.521, 17.201], [-1.005, 6.173, 17.02], [-3.289, 6.819, 16.899], [-5.702, 7.529, 17.038], [-8.155, 8.252, 17.039], [-4.413, 2.854, 17.021], [-1.687, 8.568, 17.037], [-4.036, 9.223, 17.083], [-6.405, 9.876, 17.008], [-0.728, 2.507, 18.957], [0.974, 4.157, 19.025], [-1.346, 4.835, 18.986], [-3.708, 5.528, 18.946], [-6.046, 6.193, 18.922], [-8.382, 6.852, 18.993], [2.705, 5.83, 18.965], [0.278, 6.563, 18.992], [-2.042, 7.202, 18.937], [-4.346, 7.835, 18.999], [-6.74, 8.533, 18.94], [-3.034, 3.135, 18.954], [-5.365, 3.829, 19.03], [-7.719, 4.518, 18.926], [-5.042, 10.219, 18.998], [-2.046, 2.158, 20.935], [-0.373, 3.84, 20.935], [-2.715, 4.513, 20.935], [-5.056, 5.185, 20.935], [-7.398, 5.858, 20.935], [-9.74, 6.531, 20.935], [1.3, 5.522, 20.935], [-1.042, 6.194, 20.935], [-3.384, 6.867, 20.935], [-5.726, 7.54, 20.935], [-8.067, 8.212, 20.935], [-4.387, 2.831, 20.935], [-1.711, 8.549, 20.935], [-4.053, 9.221, 20.935], [-6.394, 9.894, 20.935], [-0.708, 2.495, 22.939], [0.965, 4.176, 22.939], [-1.377, 4.849, 22.939], [-3.718, 5.522, 22.939], [-6.06, 6.194, 22.939], [-8.402, 6.867, 22.939], [2.638, 5.858, 22.939], [0.296, 6.531, 22.939], [-2.046, 7.203, 22.939], [-4.387, 7.876, 22.939], [-6.729, 8.549, 22.939], [-3.049, 3.168, 22.939], [-5.391, 3.84, 22.939], [-7.733, 4.513, 22.939], [-5.056, 10.23, 22.939]]}, "structure_relaxed_by_DFT": {"cell_angstrom": [[5.018, 5.045, 0.0], [-10.036, 5.045, 0.0], [0.0, 0.0, 28.439]], "elements": ["O", "O", "O", "O", "O", "O", "Hf", "Hf", "Hf", "Hf", "Hf", "Hf", "O", "O", "O", "O", "O", "O", "O", "O", "O", "O", "O", "O", "Hf", "Hf", "Hf", "Hf", "Hf", "Hf", "O", "O", "O", "O", "O", "O", "O", "O", "O", "O", "O", "O", "Hf", "Hf", "Hf", "Hf", "Hf", "Hf", "O", "O", "O", "O", "O", "O", "O", "O", "O", "O", "O", "O", "Hf", "Hf", "Hf", "Hf", "Hf", "Hf", "O", "O", "O", "O", "O", "O", "Co", "Co", "Co", "Co", "Co", "Co", "Co", "Co", "Co", "Co", "Co", "Co", "Co", "Co", "Co", "Co", "Co", "Co", "Co", "Co", "Co", "Co", "Co", "Co", "Co", "Co", "Co", "Co", "Co", "Co", "Co", "Co", "Co", "Co", "Co", "Co", "Co", "Co", "Co", "Co", "Co", "Co", "Co", "Co", "Co", "Co", "Co", "Co", "Co", "Co", "Co", "Co", "Co", "Co", "Co", "Co", "Co", "Co", "Co", "Co"], "positions_angstrom": [[0.029, 6.309, 5.5], [-4.989, 6.309, 5.5], [0.029, 1.264, 5.5], [-7.564, 3.974, 5.725], [2.472, 3.974, 5.725], [-2.546, 3.974, 5.725], [-3.812, 7.586, 6.446], [1.206, 2.541, 6.446], [-3.812, 2.541, 6.446], [-6.225, 5.145, 6.627], [3.811, 5.145, 6.627], [-1.207, 5.145, 6.627], [-2.273, 6.712, 7.285], [-7.291, 6.712, 7.285], [-2.273, 1.667, 7.285], [-4.897, 8.863, 7.59], [0.121, 3.818, 7.59], [-4.897, 3.818, 7.59], [-4.887, 6.352, 8.073], [0.131, 1.307, 8.073], [0.131, 6.352, 8.073], [-7.247, 4.288, 8.456], [2.789, 4.288, 8.456], [-2.229, 4.288, 8.456], [-1.204, 7.609, 9.026], [-6.222, 7.609, 9.026], [-1.204, 2.564, 9.026], [-8.882, 5.08, 9.335], [1.154, 5.08, 9.335], [-3.864, 5.08, 9.335], [-2.871, 6.874, 9.875], [-7.889, 6.874, 9.875], [-2.871, 1.83, 9.875], [-5.222, 3.781, 10.414], [-5.222, 8.826, 10.414], [-0.204, 3.781, 10.414], [-0.204, 6.303, 10.576], [-5.222, 6.303, 10.576], [-0.204, 1.258, 10.576], [-7.879, 4.33, 11.072], [2.148, 4.354, 11.093], [-2.868, 4.329, 11.122], [-3.851, 7.582, 11.635], [1.154, 2.545, 11.641], [-3.871, 2.532, 11.66], [-6.193, 5.046, 11.956], [3.823, 5.077, 11.958], [-1.196, 5.076, 11.958], [-2.184, 6.817, 12.506], [-7.231, 6.82, 12.48], [-2.219, 1.798, 12.57], [-4.864, 8.85, 12.934], [0.123, 3.81, 12.943], [-4.832, 3.782, 13.0], [-4.91, 6.3, 13.259], [0.141, 1.273, 13.318], [0.147, 6.318, 13.369], [-7.236, 4.234, 13.617], [2.77, 4.216, 13.658], [-2.162, 4.311, 13.798], [-1.213, 7.644, 14.339], [-6.205, 7.632, 14.237], [-1.184, 2.598, 14.324], [-8.807, 5.031, 14.489], [1.171, 4.991, 14.554], [-3.789, 5.154, 14.572], [-3.052, 7.013, 14.927], [-7.586, 6.504, 15.064], [-2.471, 1.331, 15.269], [-5.334, 4.138, 15.513], [-5.203, 8.974, 15.505], [0.465, 3.256, 15.39], [-2.055, 2.487, 17.063], [-0.345, 4.18, 16.987], [-2.61, 4.797, 17.14], [-5.014, 5.539, 17.083], [-7.366, 6.204, 16.994], [-9.709, 6.908, 17.083], [1.344, 5.898, 17.084], [-0.936, 6.466, 17.046], [-3.253, 7.121, 16.895], [-5.658, 7.861, 17.121], [-8.052, 8.563, 17.159], [-4.35, 3.173, 16.997], [-1.684, 8.876, 17.082], [-4.022, 9.53, 17.14], [-6.341, 10.227, 16.762], [-0.634, 2.807, 19.017], [1.032, 4.491, 19.046], [-1.292, 5.154, 19.091], [-3.64, 5.832, 19.02], [-5.994, 6.49, 19.047], [-8.307, 7.144, 19.045], [2.749, 6.134, 19.028], [0.376, 6.842, 19.042], [-1.97, 7.493, 19.001], [-4.276, 8.136, 19.046], [-6.642, 8.865, 19.022], [-2.975, 3.45, 19.054], [-5.302, 4.128, 19.03], [-7.65, 4.82, 19.038], [-4.992, 10.541, 19.018], [-1.999, 2.486, 21.108], [-0.326, 4.168, 21.108], [-2.668, 4.84, 21.108], [-5.01, 5.513, 21.108], [-7.352, 6.186, 21.108], [-9.693, 6.858, 21.108], [1.346, 5.849, 21.108], [-0.996, 6.522, 21.108], [-3.337, 7.195, 21.108], [-5.679, 7.867, 21.108], [-8.021, 8.54, 21.108], [-4.341, 3.159, 21.108], [-1.664, 8.876, 21.108], [-4.006, 9.549, 21.108], [-6.348, 10.222, 21.108], [-0.661, 2.822, 23.111], [1.012, 4.504, 23.111], [-1.33, 5.177, 23.111], [-3.672, 5.849, 23.111], [-6.013, 6.522, 23.111], [-8.355, 7.195, 23.111], [2.684, 6.186, 23.111], [0.343, 6.858, 23.111], [-1.999, 7.531, 23.111], [-4.341, 8.204, 23.111], [-6.682, 8.876, 23.111], [-3.003, 3.495, 23.111], [-5.344, 4.168, 23.111], [-7.686, 4.84, 23.111], [-5.01, 10.558, 23.111]]}, "run_times": ["search of a film's placings with PET-MAD (132 atoms): 155 s on 16 vCPUs (AMD EPYC).", "r²SCAN+rVV10 relaxation of a slab (132 atoms): 1,610 s on 60 vCPUs (AMD EPYC).", "r²SCAN+rVV10 relaxation of a slab, 4 runs (60 to 72 atoms): 69 to 1,242 s each on 16 vCPUs (AMD EPYC, Intel Xeon).", "r²SCAN+rVV10 levels of a slab (132 atoms): 350 s on 60 vCPUs (Intel Xeon)."]}